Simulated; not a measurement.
{"formula": "C19H15ClN2O", "space_group": "P-1", "property": "refractive index and optical absorption", "method": {"name": "r²SCAN+rVV10 by independent particles, moved to HSE06's gap, without excitons, local fields, phonons or spin–orbit coupling", "program": "dft", "known_error": "In our tests on three crystals of molecules or rare-gas atoms the refractive index was 6 to 9% too high, partly because their relaxed cells are denser than the measured ones."}, "notes": ["Local fields, which are strong in a molecule or a molecular ion, would lower the index most along its bonds, and can halve the birefringence, though they hardly changed a carbonate's.", "The onsets rest on HSE06's gap, which is too narrow in such crystals, and leave out excitons, which lower a real edge and so take back much of that error, or reverse it. In our two tests, that gap lay 0.3 and 0.4 eV above the measured edge of absorption.", "Coordinates of k are in the reciprocal axes of the conventional cell.", "The remaining notes are on the crystal's structure and ground state.", "In a crystal of molecules, the gap in r²SCAN+rVV10 was typically 35 to 45% narrower than by G₀W₀ in our tests."], "values": {"refractive_index_at_long_wavelengths": 1.89, "electronic_permittivity": 3.63, "refractive_index_at_589_nm": 2.01, "refractive_index_at_589_nm_by_polarisation": {"at 34° from b": 1.64, "at 56° from b": 1.9, "at 43° from c": 2.49}, "birefringence_at_long_wavelengths": 0.591, "birefringence_at_589_nm": 0.846, "abbe_number": 6.9, "onset_of_direct_absorption_at_1_per_μm_eV": 3.02, "onset_above_band_gap_eV": 0.01, "onset_of_direct_absorption_at_10_per_μm_eV": 3.05, "direct_absorption_at_589_nm_per_μm": 0, "efficiency_of_an_ideal_solar_cell_0.5_μm_thick_by_direct_absorption_percent": 3.3}, "structure": {"cell": {"a": 5.839, "b": 8.156, "c": 15.855, "alpha": 99.93, "beta": 92.48, "gamma": 99.91}, "sites": [["C", "2i", 0.007, 0.159, 0.3418], ["C", "2i", 0.0597, 0.7363, 0.591], ["C", "2i", 0.1256, 0.0105, 0.3338], ["C", "2i", 0.1828, 0.6245, 0.6268], ["C", "2i", 0.1811, 0.6686, 0.7133], ["C", "2i", 0.2154, 0.8759, 0.1975], ["C", "2i", 0.2388, 0.2131, 0.6741], ["C", "2i", 0.226, 0.7097, 0.0501], ["C", "2i", 0.2756, 0.1569, 0.5877], ["C", "2i", 0.3197, 0.0148, 0.2714], ["C", "2i", 0.3171, 0.1244, 0.9561], ["C", "2i", 0.3312, 0.8346, 0.1198], ["C", "2i", 0.3468, 0.6675, 0.9787], ["C", "2i", 0.3529, 0.6534, 0.3966], ["C", "2i", 0.4115, 0.336, 0.7249], ["C", "2i", 0.3882, 0.5991, 0.3108], ["C", "2i", 0.4248, 0.2493, 0.0235], ["C", "2i", 0.44, 0.0827, 0.8852], ["C", "2i", 0.4776, 0.2239, 0.5531], ["H", "2i", 0.0233, 0.7389, 0.5241], ["H", "2i", 0.0484, 0.6458, 0.0527], ["H", "2i", 0.1474, 0.0597, 0.5479], ["H", "2i", 0.1395, 0.0607, 0.9586], ["H", "2i", 0.1894, -0.0028, 0.3976], ["H", "2i", 0.2628, 0.525, 0.593], ["H", "2i", 0.2501, 0.6225, 0.7669], ["H", "2i", 0.1956, 0.5996, 0.423], ["H", "2i", 0.2656, 0.5705, 0.9252], ["H", "2i", 0.2548, 0.506, 0.2707], ["H", "2i", 0.3623, 0.1375, 0.2519], ["H", "2i", 0.3876, 0.3761, 0.7921], ["H", "2i", 0.3538, -0.0137, 0.8325], ["H", "2i", 0.4794, 0.9875, 0.3001], ["H", "2i", 0.5025, 0.1798, 0.486], ["O", "2i", 0.0664, 0.8006, 0.7336], ["N", "2i", 0.0181, 0.7903, 0.2125], ["N", "2i", 0.037, 0.1466, 0.7075], ["Cl", "2i", 0.2713, 0.3006, 0.1129]], "relaxed_in": "r²SCAN+rVV10", "starting_structure": "a measured one from the Crystallography Open Database"}, "ground_state": {"method": "r²SCAN+rVV10", "program": "dft", "energy_above_hull_meV_per_atom": 274, "magnetic_order": "none"}, "notes_on_the_results": {"notes": ["Every transition is moved up by 0.68 eV, which makes the least direct gap 3.02 eV, as in HSE06. That is also its band gap.", "The transition across r²SCAN+rVV10's least direct gap, at the zone-boundary point k = (0.5, −0.5, 0), is allowed: its Kane energy 2|p|²/m is 1.37 eV, as a mean over polarisations.", "Some polarisation reaches 1 per μm at 3.02 eV, but from 3.46 to 3.80 eV none does, and only at 4.17 eV do they all. The first polarisation lies at 44° from a and the last at 42° from b, 80° apart. In between, the strongest absorption falls back to 0.00 per μm, at 3.56 eV.", "Up to 10 eV, the mean ε₂, smoothed by 0.1 eV, has 5 peaks, of which the lowest in energy and the most prominent are 6.9 at 3.2 eV, 2.8 at 4.8 eV, 2.7 at 6.0 eV and 2.9 at 6.9 eV.", "The mean indices, the absorption, its onsets and the efficiency are from n and k averaged over the three principal polarisations, whose permittivities are the eigenvalues of the complex tensor. The electronic permittivity is the mean of those eigenvalues in the static limit, and so needn't be the mean index squared.", "Sunlight (AM1.5G) offers 1.8 mA/cm² above the band gap of 3.02 eV, of which a film 500 nm thick on a mirror, with no reflection at its front, absorbs 1.3. With only the radiative loss of a perfect absorber with that gap, a film's efficiency would be 3.3%.", "At photon energies where a polarisation has a negative ε₁ and an ε₂ under 0.05, it reflects light and hardly absorbs it, so its k counts as zero in the absorption, the onsets and the efficiency. That holds for a uniform film, and for these smeared lines, which have no far tails. Lines with tails could absorb much of that light, and so could a film of very fine grains, unless all three ε₁ are negative. Counting that k would raise the efficiency from 3.3 to 4.0%.", "The remaining notes are on the crystal's structure and ground state.", "Its volume ends 8% smaller than in the measured structure from which it began. The calculation leaves out thermal and zero-point expansion."]}, "run_times": {"this_property": ["HSE06 single point with band energies (76 atoms, 12 k-points, bands at 7 k-points): 52 s on 32 vCPUs (Intel Xeon).", "r²SCAN+rVV10 single point with independent-particle optics (76 atoms, 24 k-points, 12-point k-mesh for the optics, 294 bands, k·p interpolation between the k-points): 70 s on 16 vCPUs (Intel Xeon).", "r²SCAN+rVV10 single point with independent-particle optics (76 atoms, 24 k-points, 1 k-point for the optics, 98 empty bands): 55 s on 16 vCPUs (Intel Xeon).", "Together these used 61 vCPU-minutes."]}}